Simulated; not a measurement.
{"formula": "NaScNb(PO4)3", "space_group": "R3c", "property": "spin–orbit splittings at the band edges", "method": {"name": "r²SCAN with spin–orbit coupling", "program": "dft", "known_error": "In our tests on 11 semiconductors with no atom heavier than tellurium, r²SCAN's split-off energies were typically 5% under the measured ones (in Carrier and Wei, arXiv:cond-mat/0403409), while its gaps are usually too narrow, and its spin splittings have had only one test against measurement (Sakano et al., arXiv:1205.3005)."}, "notes": ["The bands, and so the gap, were made self-consistent with spin–orbit coupling, with no atom moved.", "The remaining notes are on the crystal's structure and ground state.", "In a wide-gap oxide of Ti, V, Nb, Ta, Mo or W, the gap in r²SCAN is typically 0 to 15% below the measured edge of absorption, by our tests."], "caution": "Some of these results are doubtful; see the notes after them.", "structure": {"cell": {"a": 8.752, "c": 22.161}, "sites": [["Na", "6a", 0, 0, 0.0014], ["Sc", "6a", 0, 0, 0.1411], ["Nb", "6a", 0, 0, 0.3532], ["P", "18b", -0.0045, 0.2878, 0.2462], ["O", "18b", 0.0035, 0.1948, 0.1907], ["O", "18b", 0.034, 0.1903, 0.9114], ["O", "18b", 0.1522, 0.4716, 0.25], ["O", "18b", 0.1586, 0.4704, 0.9705]], "relaxed_in": "r²SCAN", "starting_structure": "a calculated one from the Materials Project"}, "values": {"r²SCAN_gap_without_the_coupling_eV": 3.08, "r²SCAN_gap_with_the_coupling_eV": 3.06, "valence_top_at": "Γ", "conduction_bottom_at": "Γ", "valence_spin_splitting_meV": 0, "valence_spin_splitting_coefficient_α_eV_Å": "under 0.05", "conduction_spin_splitting_meV": 2, "conduction_spin_splitting_coefficient_α_eV_Å": "under 0.05"}, "ground_state": {"method": "r²SCAN", "program": "dft", "energy_above_hull_meV_per_atom": 7, "magnetic_order": "none"}, "notes_on_the_results": {"notes": ["Without the coupling, the conduction edge at Γ has three levels within 82 meV. With it, the second pair of levels there lies 56 meV higher than the first, and the third 154 meV higher. The closest fit to one threefold level has a split-off energy of 111 meV, with the reverse of the coupling's sign in p orbitals. That doesn't count as a value, since without the coupling another level lies only 148 meV beyond them, and may be among those pairs.", "Without the coupling, the valence edge isn't a threefold level that lies clear of the other bands, so it gets no split-off energy.", "Spins at the valence edge: the band's two branches lie within 1 meV of each other. Near Γ they have no splitting that is linear in k, or one with a coefficient under 0.05 eV Å. The fit gives about 0.006, which is too small to be resolved here.", "Spins at the conduction edge: the band's two branches lie 2.2 meV apart. The edge lies 0.037 Å⁻¹ from Γ, where time reversal makes them meet, and under 1 meV lower than the band there. Near Γ they have no splitting that is linear in k, or one with a coefficient under 0.05 eV Å. The fit gives about 0.031, which is too small to be resolved here."]}, "run_times": {"this_property": ["r²SCAN+SOC single point with band energies (36 atoms, 25 k-points, with a search for the band edges over many further k-points): 53 s on 16 vCPUs (AMD EPYC)."]}}